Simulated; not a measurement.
{"formula": "Fr3As2Br9", "space_group": "P-3m1", "property": "spin–orbit splittings at the band edges", "method": {"name": "r²SCAN with spin–orbit coupling", "program": "dft", "known_error": "In our tests on 11 semiconductors with no atom heavier than tellurium, r²SCAN's split-off energies were typically 5% under the measured ones (in Carrier and Wei, arXiv:cond-mat/0403409), while its gaps are usually too narrow, and its spin splittings have had only one test against measurement (Sakano et al., arXiv:1205.3005)."}, "notes": ["The bands, and so the gap, were made self-consistent with spin–orbit coupling, with no atom moved.", "The crystal has an inversion, which with time reversal keeps every level twofold, so no band's spins are split.", "The remaining notes are on the crystal's structure and ground state.", "Nearly all the compounds of Fr from which the hull is built are copies of like elements' compounds, so a missing competing phase is likelier than usual.", "The gap of a halide in r²SCAN+rVV10 is typically 25 to 35% too narrow, by our tests."], "values": {"r²SCAN_gap_without_the_coupling_eV": 2.17, "r²SCAN_gap_with_the_coupling_eV": 2.13, "valence_top_at": "Γ", "conduction_bottom_at": "Γ", "valence_spin_splitting_meV": 0, "valence_spin_splitting_coefficient_α_eV_Å": 0, "conduction_spin_splitting_meV": 0, "conduction_spin_splitting_coefficient_α_eV_Å": 0}, "structure": {"cell": {"a": 7.707, "c": 9.436}, "sites": [["Fr", "1a", 0, 0, 0], ["Fr", "2d", "1/3", "2/3", 0.3247], ["As", "2d", "1/3", "2/3", 0.8126], ["Br", "3e", 0.5, 0, 0], ["Br", "6i", 0.1751, 0.8249, 0.6694]], "relaxed_in": "r²SCAN+rVV10", "starting_structure": "a guess, made by putting other elements into another crystal's structure, with its cell estimated from like compounds, by learned potentials and a fit to DFT's volumes"}, "ground_state": {"method": "r²SCAN+rVV10", "program": "dft", "energy_above_hull_meV_per_atom": 0, "magnetic_order": "none"}, "notes_on_the_results": {"notes": ["Without the coupling, neither edge is a threefold level that lies clear of the other bands, so no split-off energy is given."]}, "run_times": {"this_property": ["r²SCAN single point, 2 runs (14 atoms): 14 s (18 k-points) and 29 s (100 k-points) on 4 vCPUs (Intel Xeon).", "r²SCAN single point with band energies (14 atoms, 18 k-points, bands at 44 k-points): 17 s on 16 vCPUs (Intel Xeon).", "r²SCAN single point with band energies (14 atoms, 18 k-points, bands at 15 k-points): 32 s on 4 vCPUs (Intel Xeon).", "r²SCAN+SOC single point with band energies (14 atoms, 18 k-points, with a search for the band edges over many further k-points): 5.1 min on 16 vCPUs (Intel Xeon).", "Together these used 91 vCPU-minutes."]}}